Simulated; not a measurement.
{"material": "amorphous SiO₂/largely crystalline HfO₂ with an oxide layer of 50% Ca and 50% Y", "family": "dipole layers between amorphous silica and largely crystalline hafnia", "design": {"dopant": "Ca", "codopant": "Y", "share": 50}, "added_cations_1e14_per_cm2": {"Ca": 3.63, "Y": 3.63}, "method": "Learned potentials made this structure. NEP89 quenched the two films, and PET-MAD relaxed them, and then, with every mass set to 25 u, melted the middle of the stack at 5000 K, held it at 3200 K for 4.5 ps, cooled it to 1400 K in 9 ps and then to 100 K, and relaxed it. r²SCAN at 500 eV (PAW, Γ point, dipole correction) then relaxed it for up to 12 steps, towards 0.12 eV/Å. Atoms tagged 0 stayed where the potentials put them, and those tagged 2 moved as one body. The undoped stacks' and crystalline oxides' values were calculated beforehand in the DFT code, with the same PAW files. A threshold shift is the vacuum step of a blank, which is the same stack with a layer of HfO₂, less this stack's.", "check_against_measurements": "This method missed its check: for six elements, differences between mean shifts were 0.32 V off, where 0.25 was allowed and predicting no change gives 0.44. That supports a large change's direction, and not its size. The other quantities are unchecked. No measured shift was compared for Ca. Measured with Y alone, in other stacks: −0.14 V for 0.1 nm of its oxide, and −0.22 V for 0.7 nm (Zheng et al., IEEE Transactions on Electron Devices, 2022).", "limits": "There is no silicon channel, gate metal or fixed charge, and the layer was put at the interface by hand. The potentials have no explicit long-range electrostatics. PET-MAD's energies favour large dipoles more than r²SCAN's do, so it probably exaggerates differences between layers. The slab's free faces can set its gap. The melt's height is fixed by an assumed volume for each oxide, which the added thickness mostly repeats.", "note": "This is one small glass. Its step scatters from glass to glass by 0.6 to 1.2 V, depending on the layer, so only the mean of many is a prediction. A state's shares are as the DFT code divides it among the atoms, and another division would give other shares.", "zero_of_the_shifts": "The blank only adds HfO₂ to HfO₂, which should shift nothing, yet its vacuum step lies 0.26 ± 0.05 V from that of the stack with no layer, for an unknown cause. So the zero of these shifts is unsure by about that much, and those from the blank were mostly more negative than the measured ones.", "threshold_shift_of_all_cells_V": {"mean": -0.735, "standard_error": 0.08, "cells": 128, "mean_from_the_stack_with_no_layer": -0.47}, "r2SCAN": {"vacuum_step_hafnia_less_silica_eV": -0.402, "slab_gap_eV": 4.174, "highest_filled_state_shares": {"O": 0.94, "Si": 0.0, "Hf": 0.05, "Ca": 0.0, "Y": 0.01}, "lowest_empty_state_shares": {"O": 0.63, "Si": 0.09, "Hf": 0.1, "Ca": 0.09, "Y": 0.09}, "threshold_shift_V": -1.504, "largest_force_left_eV_per_angstrom": 1.434, "dopants": {"Ca": {"effective_coordination_number": 4.71, "oxygen_bond_angstrom": 2.369, "share_of_its_oxygens_on_Si": 0.41, "share_of_its_oxygens_on_Hf": 0.65}, "Y": {"effective_coordination_number": 5.06, "oxygen_bond_angstrom": 2.24, "share_of_its_oxygens_on_Si": 0.25, "share_of_its_oxygens_on_Hf": 0.75}}, "Si_O_Si_bridges": 44, "oxygens_on_one_Si": 8, "O_O_bonds": 0}, "structure_from_the_learned_potentials": {"cell_angstrom": [10.5, 10.5, 29.0], "elements": "O O O O O Si O Si O O O O Si O Si O Si O Si O O O O Si O Si Si Si O Si O O O Si O Si Si O Si Si O O Si O O Si O Si O O O O O O O Si Si O O O O Si O O O O O O Si O O Si O Hf O O O O Hf Hf O O Hf O O Hf O O Hf O Hf O O O O O Hf O Hf O O O O O O O Hf O O O Hf Hf Hf O O Hf O Hf Hf O O O Hf Hf Hf O O O O O O Hf Hf Hf O O Hf O O O O O O Hf O O Ca O Ca Y O Y O Ca O O Y Y Ca O O O", "tags": "000101110101011001100000000101101110000000101101110011000101111110111101122221211211221121212222121122221221211221121212221111222112111211111212111111111111111111", "positions_angstrom": [[1.98, 3.914, 7.91], [7.871, 2.614, 8.028], [5.545, 5.747, 6.532], [5.275, 7.999, 10.442], [4.013, 0.08, 5.952], [2.414, 1.837, 14.118], [3.668, 5.91, 9.91], [0.903, 4.427, 11.522], [9.98, 6.447, 5.15], [7.106, 7.236, 17.681], [4.756, 4.007, 8.299], [7.046, 9.74, 9.978], [0.583, 4.335, 8.639], [8.748, 9.653, 11.987], [3.708, 7.477, 10.381], [0.914, 9.46, 8.889], [7.845, 2.907, 6.413], [1.38, 2.899, 11.249], [2.352, 10.08, 9.337], [8.814, 4.104, 5.892], [8.344, 1.584, 5.577], [6.611, 7.559, 8.209], [1.002, 4.284, 5.496], [5.262, 9.753, 6.568], [1.362, 9.98, 6.376], [8.335, 0.04, 6.1], [10.143, 5.045, 5.99], [7.37, 2.161, 13.258], [5.351, 8.254, 5.944], [10.051, 3.323, 13.781], [1.942, 0.296, 14.246], [2.798, 0.661, 8.203], [10.08, 4.227, 12.421], [7.928, 0.181, 11.038], [3.393, 2.444, 15.227], [9.176, 7.733, 5.788], [5.084, 4.227, 6.73], [10.095, 8.07, 7.085], [2.203, 3.553, 6.322], [0.196, 9.522, 7.441], [6.27, 3.27, 6.162], [4.989, 9.603, 8.155], [2.779, 2.088, 11.192], [9.394, 0.018, 7.355], [8.761, 1.254, 10.159], [4.484, 4.449, 9.819], [2.123, 1.965, 6.017], [2.083, 6.92, 12.932], [0.349, 8.311, 18.034], [5.828, 4.711, 10.631], [6.756, 10.362, 6.439], [8.835, 9.25, 5.171], [2.93, 7.738, 11.779], [9.035, 2.041, 13.57], [10.26, 2.956, 8.812], [2.582, 0.539, 6.604], [6.294, 7.138, 6.662], [3.07, 8.625, 9.444], [7.734, 7.048, 5.981], [3.212, 6.953, 14.093], [7.668, 6.106, 11.845], [7.278, 4.635, 11.363], [7.138, 3.642, 12.644], [1.878, 5.398, 12.38], [3.276, 1.912, 12.714], [10.331, 5.324, 7.593], [2.52, 0.544, 10.654], [0.716, 5.096, 10.061], [8.764, 2.67, 9.362], [8.275, 3.899, 10.286], [3.7, 4.014, 5.914], [6.01, 8.765, 9.171], [7.285, 10.155, 16.726], [1.84, 7.26, 22.322], [5.338, 0.577, 23.85], [0.09, 0.89, 22.024], [5.337, 3.384, 23.788], [10.075, 2.496, 17.54], [8.841, 2.01, 22.317], [1.382, 10.098, 17.248], [5.938, 8.845, 14.102], [1.838, 0.577, 23.845], [5.449, 5.907, 17.638], [10.144, 10.443, 16.23], [5.341, 8.637, 23.796], [5.341, 7.261, 22.327], [2.436, 1.227, 17.498], [0.026, 0.518, 18.87], [3.591, 9.926, 23.422], [1.656, 7.364, 20.201], [0.092, 9.928, 23.42], [9.551, 6.01, 17.595], [3.589, 0.892, 22.03], [8.84, 5.825, 23.847], [5.335, 5.824, 23.85], [7.094, 8.669, 21.845], [3.554, 1.351, 19.188], [0.09, 6.144, 22.028], [6.855, 8.478, 15.899], [5.385, 7.763, 20.176], [1.838, 5.824, 23.843], [3.589, 6.144, 22.027], [1.836, 3.384, 23.783], [7.089, 6.145, 22.035], [1.099, 4.405, 18.896], [3.583, 3.414, 21.833], [0.087, 4.673, 23.412], [5.561, 1.713, 20.21], [0.089, 8.664, 21.842], [4.05, 5.01, 16.449], [8.817, 0.662, 17.638], [3.586, 4.674, 23.414], [5.338, 2.01, 22.321], [8.696, 2.011, 20.215], [1.427, 5.924, 16.483], [7.091, 9.927, 23.426], [5.067, 7.52, 16.336], [1.838, 2.009, 22.314], [8.155, 6.224, 19.053], [1.843, 8.635, 23.791], [8.838, 3.386, 23.786], [0.085, 3.415, 21.829], [0.057, 2.739, 19.519], [3.144, 6.88, 16.078], [1.039, 6.32, 18.452], [9.121, 7.437, 20.215], [7.088, 3.418, 21.835], [7.09, 0.895, 22.036], [8.841, 8.636, 23.799], [1.042, 2.766, 14.124], [8.402, 7.95, 14.693], [7.088, 4.675, 23.419], [10.448, 9.172, 19.776], [3.5, 8.346, 19.667], [6.332, 5.088, 19.309], [8.844, 0.578, 23.847], [6.993, 3.13, 19.632], [1.878, 2.052, 20.181], [4.542, 10.03, 19.015], [7.358, 2.282, 17.786], [2.531, 8.831, 16.17], [3.598, 8.668, 21.84], [6.646, 4.715, 16.589], [8.841, 7.263, 22.327], [8.757, 4.285, 19.276], [3.272, 6.847, 18.264], [3.722, 9.344, 14.147], [4.353, 2.829, 18.132], [10.297, 9.914, 13.948], [8.711, 3.998, 16.888], [8.464, 9.804, 19.181], [6.495, 9.833, 20.001], [0.77, 7.665, 13.488], [2.27, 3.519, 16.956], [3.762, 3.116, 10.423], [2.055, 9.783, 19.331], [7.404, 8.022, 12.714], [5.356, 2.935, 16.167], [10.107, 6.582, 15.238], [7.006, 1.05, 12.087], [9.604, 4.343, 14.941], [6.59, 2.011, 14.625]]}, "structure_after_r2SCAN": {"cell_angstrom": [10.5, 10.5, 29.0], "elements": "O O O O O Si O Si O O O O Si O Si O Si O Si O O O O Si O Si Si Si O Si O O O Si O Si Si O Si Si O O Si O O Si O Si O O O O O O O Si Si O O O O Si O O O O O O Si O O Si O Hf O O O O Hf Hf O O Hf O O Hf O O Hf O Hf O O O O O Hf O Hf O O O O O O O Hf O O O Hf Hf Hf O O Hf O Hf Hf O O O Hf Hf Hf O O O O O O Hf Hf Hf O O Hf O O O O O O Hf O O Ca O Ca Y O Y O Ca O O Y Y Ca O O O", "tags": "000101110101011001100000000101101110000000101101110011000101111110111101122221211211221121212222121122221221211221121212221111222112111211111212111111111111111111", "positions_angstrom": [[1.98, 3.914, 7.91], [7.871, 2.614, 8.028], [5.545, 5.747, 6.532], [5.244, 7.967, 10.433], [4.013, 0.08, 5.952], [2.488, 1.368, 13.941], [3.716, 5.839, 9.883], [0.988, 4.247, 11.47], [9.98, 6.447, 5.15], [6.861, 6.61, 17.902], [4.756, 4.007, 8.299], [7.03, 9.705, 9.959], [0.583, 4.335, 8.639], [8.698, 9.451, 11.987], [3.692, 7.4, 10.354], [0.914, 9.46, 8.889], [7.845, 2.907, 6.413], [1.371, 2.704, 11.145], [2.385, 10.009, 9.301], [8.814, 4.104, 5.892], [8.344, 1.584, 5.577], [6.611, 7.559, 8.209], [1.002, 4.284, 5.496], [5.262, 9.753, 6.568], [1.362, 9.98, 6.376], [8.335, 0.04, 6.1], [10.143, 5.045, 5.99], [7.581, 1.996, 13.236], [5.351, 8.254, 5.944], [10.223, 2.988, 13.679], [1.942, -0.145, 13.88], [2.798, 0.661, 8.203], [10.241, 4.092, 12.469], [7.941, 0.05, 11.056], [3.514, 1.609, 15.138], [9.176, 7.733, 5.788], [5.084, 4.227, 6.73], [10.095, 8.07, 7.085], [2.203, 3.553, 6.322], [0.196, 9.522, 7.441], [6.27, 3.27, 6.162], [4.989, 9.603, 8.155], [2.808, 1.964, 11.117], [9.394, 0.018, 7.355], [8.755, 1.155, 10.159], [4.488, 4.369, 9.832], [2.123, 1.965, 6.017], [2.155, 6.623, 12.866], [0.152, 7.374, 17.845], [5.811, 4.521, 10.697], [6.756, 10.362, 6.439], [8.835, 9.25, 5.171], [2.879, 7.577, 11.734], [9.243, 1.734, 13.266], [10.26, 2.956, 8.812], [2.582, 0.539, 6.604], [6.294, 7.138, 6.662], [3.054, 8.522, 9.376], [7.734, 7.048, 5.981], [3.312, 6.57, 13.994], [7.645, 5.957, 11.829], [7.284, 4.477, 11.383], [7.236, 3.468, 12.66], [2.097, 5.105, 12.263], [3.338, 1.789, 12.622], [10.331, 5.324, 7.593], [2.606, 0.412, 10.625], [0.731, 5.036, 10.078], [8.779, 2.584, 9.364], [8.294, 3.794, 10.304], [3.7, 4.014, 5.914], [5.991, 8.743, 9.175], [7.018, 9.261, 17.03], [1.653, 6.128, 22.127], [5.151, -0.555, 23.655], [-0.097, -0.242, 21.828], [5.15, 2.252, 23.593], [9.888, 1.602, 17.408], [8.654, 0.878, 22.122], [1.158, 9.238, 17.196], [5.833, 8.43, 14.247], [1.651, -0.555, 23.65], [5.206, 5.23, 17.863], [9.937, 9.638, 16.131], [5.154, 7.505, 23.601], [5.154, 6.129, 22.132], [2.367, 0.268, 17.344], [-0.093, -0.404, 18.742], [3.404, 8.793, 23.226], [1.434, 6.345, 20.016], [-0.096, 8.795, 23.224], [9.393, 5.086, 17.399], [3.402, -0.241, 21.835], [8.653, 4.692, 23.652], [5.148, 4.691, 23.655], [6.907, 7.537, 21.65], [3.454, 0.434, 19.07], [-0.098, 5.011, 21.833], [6.676, 7.713, 15.952], [5.088, 6.482, 19.844], [1.651, 4.691, 23.648], [3.402, 5.012, 21.832], [1.649, 2.252, 23.588], [6.902, 5.013, 21.84], [0.959, 3.476, 18.689], [3.396, 2.281, 21.638], [-0.1, 3.541, 23.217], [5.347, 0.804, 20.031], [-0.098, 7.532, 21.647], [4.02, 4.237, 16.423], [8.659, -0.163, 17.668], [3.399, 3.542, 23.219], [5.151, 0.877, 22.126], [8.528, 0.96, 19.959], [1.345, 5.096, 16.27], [6.904, 8.795, 23.231], [4.934, 6.746, 16.35], [1.651, 0.877, 22.119], [7.974, 5.172, 18.834], [1.656, 7.503, 23.596], [8.651, 2.253, 23.591], [-0.102, 2.283, 21.634], [-0.094, 1.834, 19.384], [3.077, 6.051, 15.916], [0.858, 5.387, 18.225], [8.953, 6.341, 20.016], [6.901, 2.286, 21.64], [6.903, -0.238, 21.841], [8.654, 7.504, 23.604], [1.186, 2.393, 14.116], [8.208, 7.297, 14.721], [6.901, 3.542, 23.224], [10.286, 8.167, 19.657], [3.227, 7.418, 19.561], [6.154, 4.083, 19.289], [8.657, -0.554, 23.652], [6.821, 2.157, 19.51], [1.732, 1.076, 19.996], [4.368, 9.02, 18.979], [7.168, 1.452, 17.609], [2.34, 7.996, 16.124], [3.411, 7.535, 21.645], [6.649, 4.164, 16.788], [8.654, 6.131, 22.132], [8.653, 3.305, 19.201], [3.03, 5.994, 18.092], [3.647, 8.941, 14.516], [4.192, 1.957, 18.009], [10.376, 9.416, 13.809], [8.52, 3.064, 16.617], [8.446, 8.841, 19.158], [6.42, 8.339, 19.486], [0.786, 7.226, 13.453], [2.198, 2.609, 16.841], [3.739, 3.027, 10.352], [1.83, 8.816, 19.231], [7.326, 7.797, 12.782], [5.332, 2.357, 16.199], [10.008, 6.009, 15.206], [7.019, 0.893, 12.137], [9.563, 3.774, 14.907], [7.093, 1.945, 14.762]]}, "run_times": ["melt and quench of 2 cells with the learned potential PET-MAD, 64 runs (162 atoms): 2,284 to 5,014 s each on 4 vCPUs (AMD EPYC, Intel Xeon).", "r²SCAN relaxation, 128 runs (162 atoms): 101 to 951 s each on 16 vCPUs (AMD EPYC, Intel Xeon).", "HSE06 single point, 4 runs (162 atoms): 421 to 576 s each on 16 vCPUs (AMD EPYC)."]}